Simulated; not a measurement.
{"formula": "Nb2V4Ga3C3", "space_group": "C2/c", "property": "relaxed structure and formation energy", "method": {"name": "r²SCAN", "program": "dft", "known_error": "On alloys and other crystals with few anions or none in our tests, it missed measured formation enthalpies by 0.05 eV per atom and volumes by 1.5% on average. Its competing phases and elements may have used any of our builds. Put on one zero, their energies agreed within 0.13 meV per atom in nine of ten, but about one magnetic run in fifty ended in another state."}, "notes": ["A learned potential took the relaxation's first steps, and DFT finished it. No distortion of lower symmetry was looked for, except any that an order of spins or orbitals brings, so the crystal may be unstable against one.", "The hull is built from a list of measured and predicted phases of these elements, in the same method. Most of those were relaxed by a learned potential and then loosely by DFT, which in a few left the potential's cell as it was.", "In our tests the cohesive energies of 22 transition metals missed by 0.4 eV per atom on average, and a compound carries its elements' errors in proportion.", "The states at the Fermi level are averaged over about 0.1 eV.", "A label such as V1 counts that element's sites, in the structure's order.", "The formation energy is relative to bcc Nb, bcc V, α-Ga and graphite.", "Our list of phases has no other structure of this formula, so none was compared."], "structure": {"cell": {"a": 8.998, "b": 5.197, "c": 13.251, "beta": 103.21}, "sites": [["Nb", "8f", 0.0486, 0.0822, 0.9006], ["V", "8f", 0.1111, 0.4145, 0.082], ["V", "8f", 0.2235, 0.418, 0.418], ["Ga", "4e", 0, 0.5231, 0.25], ["Ga", "8f", 0.197, 0.1133, 0.2507], ["C", "4c", 0.25, 0.25, 0], ["C", "8f", 0.0846, 0.2537, 0.4999]], "relaxed_in": "r²SCAN", "before_relaxation": {"source": "a calculated one from the Open Quantum Materials Database", "space_group": "C2/c", "cell": {"a": 9.046, "b": 5.227, "c": 13.333, "beta": 103.18}, "sites": [["Nb", "8f", 0.0495, 0.0822, 0.9023], ["V", "8f", 0.111, 0.4151, 0.0819], ["V", "8f", 0.2234, 0.4181, 0.4181], ["Ga", "4e", 0, 0.5349, 0.25], ["Ga", "8f", 0.1924, 0.1116, 0.2507], ["C", "4c", 0.25, 0.25, 0], ["C", "8f", 0.0849, 0.2551, 0.4999]]}}, "values": {"formation_energy_eV_per_atom": -0.59, "energy_above_hull_meV_per_atom": 3, "cohesive_energy_eV_per_atom": 5.83, "band_gap_eV": 0.0, "states_at_fermi_level_per_eV_per_atom": 0.55, "unenhanced_sommerfeld_coefficient_mJ_per_K2_per_mol_of_atoms": 1.3, "density_g_per_cm3": 6.99, "volume_Å3_per_atom": 12.57, "magnetic_order": "none", "dimensions_of_bonding": 3, "is_polar": false, "nearest_neighbours_Å": {"V–C": 2.02, "Nb–C": 2.16, "V–Ga": 2.69}, "neighbours": {"Nb": "3 C (1 at 2.16 and 2 at 2.17 Å), 3 Ga (1 at 2.81, 1 at 2.82 and 1 at 2.83 Å), 8 V (2 at 2.91, 2 at 2.99 and 4 at 3.02 Å) and 1 Nb at 3.08 Å", "V1 and V2": "3 C at 2.02 to 2.03 Å, 3 Ga at 2.69 to 2.70 Å, 5 V at 2.74 to 3.01 Å and 4 Nb at 2.91 to 3.02 Å", "Ga1 and Ga2": "4 V at 2.69 to 2.70 Å, 4 Ga at 2.77 Å and 2 Nb at 2.81 to 2.83 Å", "C1 and C2": "4 V at 2.02 to 2.03 Å and 2 Nb at 2.16 to 2.17 Å [CV₄Nb₂ octahedron, angles 85 to 96°]"}, "lowest_mixture_of_other_formulas": [{"formula": "V2GaC", "space_group": "P6_3/mmc", "share_of_atoms": 0.667, "formation_energy_eV_per_atom": -0.586, "structure_is_from": "the Materials Project"}, {"formula": "Nb2GaC", "space_group": "P6_3/mmc", "share_of_atoms": 0.333, "formation_energy_eV_per_atom": -0.604, "structure_is_from": "the Materials Project"}], "energy_above_that_mixture_meV_per_atom": 3}, "notes_on_the_results": {"notes": ["Through its 3 C, Nb shares edges with 1 Nb and 2 V, and corners with 1 Nb (Nb–C–Nb 180°) and 8 V. Through its 3 C, each V shares edges with 1 Nb and 2 V, and corners with 4 Nb and 5 V (V–C–V 95 to 180°). That count leaves out Ga.", "No lower state came from starting with parallel or opposed spins."]}, "run_times": {"relaxation_and_ground_state": ["The learned potential PET-OMat, first guess at the structure, which DFT may not use (24 atoms): 10 s on 4 vCPUs (AMD EPYC).", "r²SCAN single point, 12 runs: from 9 s (24 atoms, 120 k-points, light settings) to 67 s (24 atoms, 120 k-points, spin-polarised, light settings) on 16 vCPUs, summing to 5.0 min.", "r²SCAN relaxation (24 atoms, 144 k-points, 5 steps): 24 s on 16 vCPUs (AMD EPYC).", "r²SCAN single point with band energies (24 atoms, 160 k-points, bands at 203 k-points): 40 s on 16 vCPUs (AMD EPYC).", "Together these used 97 vCPU-minutes."]}}